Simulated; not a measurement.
{"formula": "AgNi2CoF8", "space_group": "Cmmm", "property": "core-level binding energy in X-ray photoemission", "of": {"line": "Co 2p3/2"}, "method": {"name": "HSE06 without the valence electrons' spin–orbit coupling, with a core electron taken out of one atom in a supercell of 48 atoms, and the valence electrons relaxed (ΔSCF)", "program": "dft", "known_error": "In our tests without moments, this calculation in HSE06 put 15 measured lines of elements past Ti too low by 0.4 to 2.8 eV, so only differences between one element's crystals should be set against measurements."}, "notes": ["Counted from the valence band's top, an energy tells as much of that top as of the atom's charge, and a spectrum that is counted from the Fermi level would lie higher.", "The energies are the calculation's own, with no measured line to set their scale. In the supercell, the DFT code's search for a lower state of the electrons was off. Satellites, vibrations and surfaces are left out.", "The remaining notes are on the crystal's structure and ground state.", "r²SCAN+U can choose the wrong magnetic order, or give one to a crystal that really has none."], "caution": "Some of these results are doubtful; see the notes after them.", "structure": {"cell": {"a": 6.67, "b": 6.694, "c": 6.491}, "sites": [["Ag", "2a", 0, 0, 0], ["Ni", "4l", 0, 0.5, 0.2586], ["Co", "2d", 0, 0, 0.5], ["F", "4g", 0.3169, 0, 0], ["F", "4h", 0.3048, 0, 0.5], ["F", "8n", 0, 0.2067, 0.2769]], "relaxed_in": "r²SCAN+U (U = 2.4 eV on Ni and 2.3 eV on Co)", "starting_structure": "a calculated one from the Alexandria database"}, "values": {"binding_energy_from_the_valence_band_top_eV": null, "counted_from": "the valence band's top"}, "ground_state": {"method": "r²SCAN+U", "program": "dft", "energy_above_hull_meV_per_atom": 36, "magnetic_order": "ferrimagnetic"}, "notes_on_the_results": {"notes": ["The hole leaves the supercell charged, and the permittivity with which that is corrected for couldn't be calculated. So the energies are too low, by up to about 1.5 eV in a supercell of the usual size, and aren't counted as this crystal's values. The range over the sites needs no such correction.", "These are the figures that aren't counted. Co 775.84 eV.", "The spins were started in the crystal's ferrimagnetic order, but without its U. The calculated moment on Co, if it is real, would split the line into a multiplet. The hole's spin is lined up with it in the cheaper way, and only that one energy is given. Whether the hole leaves its atom in the same spin state isn't checked.", "The remaining notes are on the crystal's structure and ground state.", "The crystal has moments on Ag, which has no U, and in our tests on such compounds so narrow a gap in r²SCAN+U was typically a seventh of HSE06's."]}, "run_times": {"this_property": ["HSE06 single point (12 atoms, 64 k-points, spin-polarised): 3.1 min on 16 vCPUs (AMD EPYC).", "HSE06 ΔSCF core-level binding energy from a ground state and a core-hole run (48 atoms, 16 k-points, spin-polarised): 2.1 h on 16 vCPUs (AMD EPYC).", "r²SCAN+U single point, 2 runs (12 atoms, spin-polarised): 10 s (64 k-points) and 23 s (256 k-points) on 4 vCPUs (AMD EPYC).", "r²SCAN single point (12 atoms, 64 k-points, spin-polarised): 16 s on 4 vCPUs (AMD EPYC).", "r²SCAN ΔSCF core-level binding energy from a ground state and a core-hole run (48 atoms, 4×4×4 k-mesh, spin-polarised): 4.7 min on 16 vCPUs (AMD EPYC).", "Together these used 36 vCPU-hours."]}}